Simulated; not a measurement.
{"step": "CH3OH* → CH2OH* + H*", "face": "RuAl(100)", "about": "Part of a network of reactions for the thermal atomic layer deposition of RuAl on itself. The slab was cut from the crystal at rev-vdW-DF2's lattice (a = 2.993 Å), and is 8.8 Å thick, with its lowest 57% of atoms held and Al outermost. In rev-vdW-DF2 it had the lowest surface energy of 8 endings of 5 low-index faces that aren't polar, each in its smallest cell, at chemical potentials midway between those of the film's equilibria with its two neighbouring solids. In rev-vdW-DF2's tests of this slab with Cl, CO and an adatom, a finer k-mesh than the energies' moved an energy of adsorption by up to 0.02 eV (0.9%), a wider cell (where the site was the same) by 0.02 eV (0.9%), and more held layers by 0.02 eV (1.2%), where the percentages are of those energies' mean size.", "method": "Plane-wave PAW DFT in our DFT code. rev-vdW-DF2 made the structures and vibrations, from starts that learned potentials proposed, and r²SCAN+rVV10, optB88-vdW and RPBE are single points on those structures. optB88-vdW is close kin to rev-vdW-DF2, so their agreement shows little, and RPBE has no dispersion, so it binds large fragments too weakly. A star marks what is adsorbed. Each fragment is alone in its cell on a clean face, where a film that grows is crowded and rough. Energies are electronic, with no zero-point energy unless they say so. The slab is Al48Ru36, with its lowest 48 atoms held, in a cell of 1.07 nm² by 25 Å, with a dipole correction. Its k-mesh is 2×2 shifted for structures and 3×3 for energies, which are extrapolated from a Gaussian smearing of 0.2 eV. Each energy had a search for lower electronic states. rev-vdW-DF2's also tested for a magnet, and the other methods have spin only where it found one. Wavenumbers are with the slab held still, so by the reduced mass the stretch of a bond to one of its atoms is too low, by up to about half where that atom is much the lighter. Reactants and products are each at their lowest found, and apart, from runs that aren't among those timed here. Free molecules and solids were relaxed in rev-vdW-DF2 too, in cells and meshes of their own, and each method has one cutoff for them and the slab. Atoms count as bonded within 1.22 times the sum of their covalent radii plus 0.1 Å, and hollows of different stacking aren't told apart.", "search": "The learned potential PET-MAD began 18 scans and 40 guesses with the bonds half made, and refined the lowest, which it also tried at 24 other places. Another learned potential climbed from 32 copies of the lowest tops. DFT tried 1 of the lowest paths, and a lower one may exist. Moves between sites and conformers are taken to be faster than the step. One calculator jumped between all these structures, which is the likely cause of any warning on its trajectory's energy.", "known_errors": ["Against 15 barriers of small molecules on Ru, Rh, Ir and NiAl, derived from measurements (three are those of functionals that match molecular beams, one of them RPBE), the mean absolute error was 0.41 eV (46% of the mean size) in rev-vdW-DF2, 0.50 (55%) in r²SCAN+rVV10, 0.35 (39%) in optB88-vdW and 0.16 (18%) in RPBE. On average rev-vdW-DF2 put the 7 from the gas 0.56 eV (77%) too low, the 5 splittings on the surface 0.29 eV (31%) too low and the 3 recombinations 0.28 eV (22%) too high. In rev-vdW-DF2, 29 differences between them of over 0.2 eV (0.87 on average) were 58% off, and 86% had the right sign. So rev-vdW-DF2 missed our pass mark (0.2 eV and 25%, with differences under 50% off and 85% right in sign). RPBE met it. Trends between faces are barely tested. No measured case had a halogen, a precursor or a large ligand, or was on Mo or a silicide.", "A random 162 steps were searched again on PET-MAD alone, about three times as hard and from another seed. In rev-vdW-DF2 its top was over 0.1 eV lower (about 14% of a typical barrier) in 24, and that much higher in 11. Only 10 of the lower ones were converged saddles that lead to the products, and those were at most 0.5 eV lower.", "As a test of the program alone, VASP made r²SCAN+rVV10 single points on the same structures for 1099 steps of smaller fragments without spin. Its barriers differed from our DFT code's by a mean 0.004 eV (0.6% of their mean size), and by at most 0.03."], "outcome": "The top is a saddle that was converged on DFT's forces, with a negative curvature along its mode. DFT relaxations from its two sides gave the structures before and after it. Those could stop at 0.05 eV/Å, so either may be a shelf and no true minimum.", "top_above_the_reactants_eV": {"rev-vdW-DF2": 1.44, "r²SCAN+rVV10": 1.49, "optB88-vdW": 1.5, "RPBE": 1.59, "range": "0.15 eV, 10% of their mean size (0.06 eV without RPBE)"}, "top_above_the_free_molecule_eV": {"rev-vdW-DF2": 0.67, "r²SCAN+rVV10": 0.64, "optB88-vdW": 0.71, "RPBE": 1.29, "range": "0.65 eV, 79% of their mean size (0.07 eV without RPBE)", "signs": "agree"}, "reaction_energy_eV": {"rev-vdW-DF2": -0.07, "r²SCAN+rVV10": 0.15, "optB88-vdW": -0.18, "RPBE": -0.03, "range": "0.33 eV, 307% of their mean size (0.33 eV without RPBE)", "signs": "differ"}, "rates": {"about": "By transition-state theory, at kT/h over the highest in free energy of the top and the two sides, with no tunnelling, diffusion or count of equivalent paths. Where two fragments meet, a constant is per site, and is to be multiplied by both coverages. The adsorbate's atoms vibrate harmonically on a rigid slab, with imaginary modes and those under 50 cm⁻¹ raised to that, which understates the entropy of what is loosely bound.", "°C": [200, 300, 400], "forward": {"rev-vdW-DF2_zero_point_change_to_the_top_eV": -0.18, "rev-vdW-DF2_prefactor_over_the_top_at_300_°C_per_s": "8.4e+11", "log10_rate_constant_per_s": {"rev-vdW-DF2": [-1.6, 0.8, 2.5], "r²SCAN+rVV10": [-2.2, 0.3, 2.1], "optB88-vdW": [-2.3, 0.2, 2.0], "RPBE": [-3.2, -0.5, 1.4], "range": [1.6, 1.3, 1.1], "range_without_RPBE": [0.7, 0.6, 0.5]}}, "backward": {"rev-vdW-DF2_zero_point_change_to_the_top_eV": -0.02, "rev-vdW-DF2_prefactor_over_the_top_at_300_°C_per_s": "8.5e+12", "log10_rate_constant_per_s": {"rev-vdW-DF2": [-2.9, -0.1, 1.8], "r²SCAN+rVV10": [-1.2, 1.3, 3.1], "optB88-vdW": [-4.8, -1.7, 0.5], "RPBE": [-4.1, -1.1, 1.0], "range": [3.6, 3.0, 2.6], "range_without_RPBE": [3.6, 3.0, 2.6]}}, "from_the_gas": {"about": "Of an ideal gas that is trapped at every collision, and then either leaves or takes this step, on 15 sites a nm².", "collisions_per_site_and_s_at_10_Pa": [14000.0, 13000.0, 12000.0], "log10_chance_per_collision": {"rev-vdW-DF2": [-10.3, -9.1, -8.3], "r²SCAN+rVV10": [-9.9, -8.8, -8.0], "optB88-vdW": [-10.7, -9.4, -8.5], "RPBE": [-16.9, -14.6, -12.9], "range": [7.0, 5.8, 4.9], "range_without_RPBE": [0.8, 0.6, 0.5]}}}, "in_rev-vdW-DF2": {"apart": {"CH3OH*": "O to 1 Al", "CH2OH*": "C to 1 Al; O to 1 Al", "H*": "H to 1 Al"}, "along_the_path": {"before": {"eV_against_the_top_on_the_structures_mesh": -1.43, "parting_C1–H3_Å": 1.1, "bonded": "O to 1 Al"}, "top": {"eV_against_the_top_on_the_structures_mesh": 0.0, "parting_C1–H3_Å": 1.46, "bonded": "C to 1 Al; H to 1 Al; O to 1 Al"}, "after": {"eV_against_the_top_on_the_structures_mesh": -1.4, "parting_C1–H3_Å": 2.51, "bonded": "C to 1 Al; H to 1 Ru; O to 1 Al"}}, "at_the_top": {"bonds_to_the_slab_Å": {"C1–Al(s)": [2.41], "H3–Al(s)": [1.81], "O5–Al(s)": [2.02]}, "own_bonds_Å": {"C1–H2": 1.1, "C1–H4": 1.1, "C1–O5": 1.48, "O5–H6": 0.98}, "bader_charge_e": -0.68, "bader_charges_e": {"C1": 0.04, "H2": 0.03, "H3": -0.12, "H4": 0.02, "O5": -1.2, "H6": 0.56}, "work_function_eV": {"clean": 3.36, "with_it": 2.95}, "largest_move_of_a_slab_atom_Å": 0.1, "wavenumbers_cm-1": "1331i 105 154 159 284 348 440 586 825 985 1055 1145 1206 1367 1458 2927 3006 3612", "structure_Å": "C1 0.00 0.00 2.18; H2 -0.38 -0.76 2.88; H3 -0.44 -0.60 0.93; H4 0.92 0.46 2.57; O5 -1.03 1.06 2.03; H6 -0.76 1.86 2.51; Al(s) 1.13 -0.27 0.07; Al(s) -1.44 1.39 0.08"}}, "notes": ["No barrier was sought between the gas and its adsorbed state."], "run_times": ["a search for a fragment's poses with the learned potential PET-MAD (90 atoms): 168 s on 16 vCPUs (AMD EPYC).", "a search for a step's saddles with the learned potential PET-MAD (90 atoms): 813 s on 16 vCPUs (AMD EPYC).", "rev-vdW-DF2 search for a saddle and its ends in our DFT code, with the learned potential PET-MAD choosing the steps (90 atoms): 394 s on 16 vCPUs (AMD EPYC).", "rev-vdW-DF2 relaxation of a slab in our DFT code (84 atoms): 28 s on 16 vCPUs (AMD EPYC).", "rev-vdW-DF2 single point on a slab in our DFT code, with a search for lower electronic states, 3 runs (84 to 90 atoms): 19 to 237 s each on 16 vCPUs (AMD EPYC).", "r²SCAN+rVV10 single point on a slab in our DFT code, with a search for lower electronic states, 2 runs (84 to 90 atoms): 89 to 163 s each on 16 vCPUs (AMD EPYC).", "optB88-vdW single point on a slab in our DFT code, with a search for lower electronic states, 2 runs (84 to 90 atoms): 42 to 52 s each on 16 vCPUs (AMD EPYC).", "RPBE single point on a slab in our DFT code, with a search for lower electronic states, 2 runs (84 to 90 atoms): 21 to 38 s each on 16 vCPUs (AMD EPYC).", "searches for saddles and their ends with a learned potential, and not DFT (90 atoms): 16 s on one shared H100.", "rev-vdW-DF2 force constants of an adsorbate by finite differences in our DFT code (90 atoms): 451 s on 16 vCPUs (AMD EPYC)."]}